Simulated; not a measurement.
{"formula": "CsNaNpF6", "space_group": "P-31c", "property": "effective masses", "method": {"name": "r²SCAN without spin–orbit coupling or phonons, as the bare bands' conductivity masses, averaged over each edge's carriers at 300 K", "program": "The DFT code and BoltzTraP2 26.3.1"}, "notes": ["A carrier's mass is the harmonic mean over directions.", "The distance to the next band is the least at one k-point, among the states within 0.1 eV of the edge.", "A density-of-states mass is that of one band with both spins which would hold as many carriers.", "The moments are held in their order, which a real crystal may have lost at 300 K. Another order, even of nearly the same energy, can halve or double a heavy mass.", "Values are capped at 50 mₑ. A heavier mass is only rough, and the interpolation's noise can make it far too light.", "In reality an actinide's 5f bands are much changed by spin–orbit coupling and by correlation, which are left out, so the figures for any edge that is made of them are only a rough guide.", "The remaining notes are on the crystal's structure and ground state.", "A partly filled 5f shell has several states in r²SCAN, and a calculation can end in one that is up to 0.1 eV per atom above the lowest, with another gap and another ranking of the magnetic orders.", "The ground state's moments on neptunium are the spins alone, without the orbital moments that spin–orbit coupling brings. The real moments on neptunium, and their order, may be quite different, or they may vanish.", "r²SCAN puts the filled 5f levels of neptunium too high and the empty ones too low, so the real gap may be much wider than r²SCAN's, as it was by 1.5 to 2 eV in our tests of three dioxides.", "With spin–orbit coupling a gap in r²SCAN is usually too narrow, so it needn't be nearer the real one than the gap without.", "r²SCAN can choose the wrong magnetic order, or give one to a crystal that really has none."], "caution": "Some of these results are doubtful; see the notes after them.", "values": {"electron_mass_mₑ": "over 50", "electron_masses_by_direction_mₑ": {"in the ab plane": "over 50", "along c": "over 50"}, "electron_density_of_states_mass_mₑ": 32, "effective_density_of_conduction_states_at_300_K_per_cm3": 4.4e+21, "conduction_bottom_at": "Γ", "distance_to_the_next_conduction_band_of_its_spin_eV": 0.0, "distance_to_the_conduction_bottom_of_the_other_spin_eV": 0.24, "hole_mass_mₑ": "over 50", "hole_masses_by_direction_mₑ": {"in the ab plane": "over 50", "along c": "over 50"}, "hole_density_of_states_mass_mₑ": 46, "effective_density_of_valence_states_at_300_K_per_cm3": 7.9e+21, "valence_top_at": "M", "distance_to_the_next_valence_band_of_its_spin_eV": 0.0, "distance_to_the_valence_top_of_the_other_spin_eV": "over 3"}, "structure": {"cell": {"a": 6.062, "c": 12.647}, "sites": [["Cs", "2b", 0, 0, 0], ["Na", "2c", "1/3", "2/3", 0.25], ["Np", "2d", "2/3", "1/3", 0.25], ["F", "12i", 0.0172, 0.3878, 0.6556]], "relaxed_in": "r²SCAN", "starting_structure": "a calculated one from the Alexandria database"}, "ground_state": {"method": "r²SCAN", "program": "dft", "energy_above_hull_meV_per_atom": 46, "magnetic_order": "ferromagnetic", "kind_of_order_is_decided_in_this_method": false}, "notes_on_the_results": {"notes": ["The conduction band comes within 0.02 eV of its bottom at M too.", "Electrons, whose edge lies at Γ: 10000 mₑ in the ab plane and 2900 along c, with a harmonic mean of 5500. Their band comes within 0.02 eV of that edge at M, where the gap counts as direct. Their density-of-states mass, that of one band with both spins which would hold as many carriers as all their valleys do, is 31.5 mₑ. At the edge's own wavevector, the next band of its spin lies 0.01 eV higher. Among the states within 0.1 eV of the edge, that vertical distance falls to zero. The other spin's edge lies about 0.24 eV higher.", "Holes, whose edge lies at M: 3600 mₑ in the ab plane and 2100 along c, with a harmonic mean of 2900. Their density-of-states mass, that of one band with both spins which would hold as many carriers as all their valleys do, is 46.3 mₑ. At the edge's own wavevector, the next band of its spin lies 0.01 eV lower. Among the states within 0.1 eV of the edge, that vertical distance falls to zero. The other spin's edge lies about 3.31 eV lower.", "The gap of these bands, 2.06 eV, is well under HSE06's, 4.23, so their edges may be other states than the real ones, or have other shapes.", "The interpolation failed our checks on a uniform k-mesh of 147 points, so these masses are from one of 360, with any finer points near the band edges.", "The remaining notes are on the crystal's structure and ground state.", "The magnetic order is undecided, since the lowest states are too close to rank with confidence."], "on_the_method": {"known_error": "We have no test on magnets or on bands as narrow as its electrons' and holes', whose masses depend strongly on the functional, and whose real carriers often hop as small polarons."}}, "run_times": {"this_property": ["r²SCAN single point with band energies, 9 runs (18 atoms, 108 k-points, spin-polarised): from 1.7 min (bands at 40 k-points) to 5.8 min (bands at 320 k-points) on 16 vCPUs, summing to 27 min.", "BoltzTraP2, band interpolation and Boltzmann transport, 2 runs (18 atoms, 16 bands): 5 s (44 irreducible k-points) and 5 s (109 irreducible k-points) on 4 vCPUs (Intel Xeon).", "Together these used 7.1 vCPU-hours."]}}